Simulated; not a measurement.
{"formula": "BiSc4N2S", "space_group": "P-6m2", "property": "electric field gradients and quadrupole couplings", "method": {"name": "r²SCAN", "program": "dft", "known_error": "In our tests on 74 crystals, 83 quadrupole couplings of various elements lay typically 10% from the measured ones, and within 25% four times in five, though small ones can be far off."}, "notes": ["The gradients are for atoms at rest. Vzz is the tensor's principal value of largest size. A coupling is the size of eQVzz/h, for the isotope's tabulated quadrupole moment Q (Stone, IAEA, INDC(NDS)-0833, 2021, and for Bi arXiv:2503.19488). A site's number counts its element's sites in the structure's order. The gradients are calculated with harder PAW data than usual, which can change the gradients at elements other than Bi by about a tenth.", "Spin–orbit coupling is left out, which can move the gradients at and beside Bi. In our tests it moved some heavy elements' by next to nothing, and Bi's in Bi₂Se₃ by over half."], "caution": "Some of these results are doubtful; see the notes after them.", "structure": {"cell": {"a": 3.375, "c": 12.992}, "sites": [["Bi", "1a", 0, 0, 0], ["Sc", "2g", 0, 0, 0.3661], ["Sc", "2h", "1/3", "2/3", 0.1875], ["N", "2i", "2/3", "1/3", 0.2739], ["S", "1d", "1/3", "2/3", 0.5]], "relaxed_in": "r²SCAN", "starting_structure": "a calculated one from the Open Quantum Materials Database"}, "values": {"sites": {"Bi": {"Vzz_1e21_V_per_m2": -68.3, "asymmetry": 0.0, "Vzz_axis": "along c", "isotope": "209Bi", "quadrupole_coupling_size_MHz": 697, "highest_NQR_line_MHz": 116}, "Sc1": {"Vzz_1e21_V_per_m2": -0.15, "asymmetry": 0.0, "isotope": "45Sc", "quadrupole_coupling_size_MHz": 0.818, "highest_NQR_line_MHz": 0.175}, "Sc2": {"Vzz_1e21_V_per_m2": 1.7, "asymmetry": 0.0, "isotope": "45Sc", "quadrupole_coupling_size_MHz": 9.02, "highest_NQR_line_MHz": 1.93}, "N": {"Vzz_1e21_V_per_m2": 0.09, "asymmetry": 0.0, "isotope": "14N", "quadrupole_coupling_size_MHz": 0.043, "highest_NQR_line_MHz": 0.032}, "S": {"Vzz_1e21_V_per_m2": 3.01, "asymmetry": 0.0, "isotope": "33S", "quadrupole_coupling_size_MHz": 5.05, "highest_NQR_line_MHz": 2.53}}}, "ground_state": {"method": "r²SCAN", "program": "dft", "energy_above_hull_meV_per_atom": 134, "magnetic_order": "none"}, "notes_on_the_results": {"notes": ["By Löwdin's projections, Bi's p orbital along the axis of Vzz holds 1.44 electrons, and the two across it 1.09 each on average. These counts move charge from anions to cations, so they compare only between sites with like neighbours, and to about 0.03 electron. In our tests such counts followed large changes of a gradient, but not always those of about 10%.", "At Sc1, Sc2, N and S, a coarser mesh of k-points may change the gradient by up to a quarter, or by 0.04 × 10²¹ V/m² where it is small."]}, "run_times": {"this_property": ["r²SCAN single point with electric field gradients (8 atoms, 4,032 k-points, 800 eV cutoff): 48 s on 16 vCPUs (Intel Xeon).", "r²SCAN single point with electric field gradients (8 atoms, 1,805 k-points, 800 eV cutoff): 66 s on 4 vCPUs (Intel Xeon).", "r²SCAN single point (8 atoms, 900 k-points): 21 s on 4 vCPUs (Intel Xeon).", "Together these used 19 vCPU-minutes."]}}